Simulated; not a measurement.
{"material": "amorphous SiO₂/largely crystalline HfO₂ with an oxide layer of 75% Pm and 25% Eu", "family": "dipole layers between amorphous silica and largely crystalline hafnia", "design": {"dopant": "Eu", "codopant": "Pm", "share": 75}, "added_cations_1e14_per_cm2": {"Eu": 1.81, "Pm": 5.44}, "method": "Learned potentials made this structure. NEP89 quenched the two films, and PET-MAD relaxed them, and then, with every mass set to 25 u, melted the middle of the stack at 5000 K, held it at 3200 K for 4.5 ps, cooled it to 1400 K in 9 ps and then to 100 K, and relaxed it. r²SCAN in VASP at 420 eV (PAW, Γ point, dipole correction) then relaxed it for up to 12 steps, towards 0.12 eV/Å. Atoms tagged 0 stayed where the potentials put them, and those tagged 2 moved as one body. A threshold shift is the vacuum step of a blank, which is the same stack with a layer of HfO₂, less this stack's. The learned potential is poor for open 4f shells, so it melted Y in place of Eu, and only the DFT relaxation tells the two apart. There Eu is trivalent, with its 4f electrons held in the core, so their levels are left out of the gap. The learned potential is poor for open 4f shells, so it melted La in place of Pm, and only the DFT relaxation tells the two apart. There Pm is trivalent, with its 4f electrons held in the core, so their levels are left out of the gap. Our DFT code has no PAW file of Eu, Gd or Yb with 4f in the core, so VASP calculated these cells. The undoped ones are our DFT code's.", "check_against_measurements": "This method missed its check: for six elements, differences between mean shifts were 0.32 V off, where 0.25 was allowed and predicting no change gives 0.44. That supports a large change's direction, and not its size. The other quantities are unchecked. No measured shift was compared for Eu. No measured shift was compared for Pm.", "limits": "There is no silicon channel, gate metal or fixed charge, and the layer was put at the interface by hand. The potentials have no explicit long-range electrostatics. PET-MAD's energies favour large dipoles more than r²SCAN's do, so it probably exaggerates differences between layers. The slab's free faces can set its gap. The melt's height is fixed by an assumed volume for each oxide, which the added thickness mostly repeats.", "note": "This is one small glass. Its step scatters from glass to glass by 0.6 to 1.2 V, depending on the layer, so only the mean of many is a prediction. A state's shares are of its weight inside VASP's PAW spheres, and another division would give other shares.", "caution": "Some of these results are doubtful; see the notes after them.", "zero_of_the_shifts": "The blank only adds HfO₂ to HfO₂, which should shift nothing, yet its vacuum step lies 0.26 ± 0.05 V from that of the stack with no layer, for an unknown cause. So the zero of these shifts is unsure by about that much, and those from the blank were mostly more negative than the measured ones.", "threshold_shift_of_all_cells_V": {"mean": -0.5, "standard_error": 0.063, "cells": 128, "mean_from_the_stack_with_no_layer": -0.236}, "r2SCAN": {"vacuum_step_hafnia_less_silica_eV": -1.428, "slab_gap_eV": 3.718, "highest_filled_state_shares": {"O": 0.91, "Si": 0.0, "Hf": 0.01, "Eu": 0.0, "Pm": 0.07}, "lowest_empty_state_shares": {"O": 0.2, "Si": 0.0, "Hf": 0.65, "Eu": 0.15, "Pm": 0.0}, "threshold_shift_V": 0.462, "largest_force_left_eV_per_angstrom": 0.116, "dopants": {"Eu": {"effective_coordination_number": 5.86, "oxygen_bond_angstrom": 2.341, "share_of_its_oxygens_on_Si": 0.38, "share_of_its_oxygens_on_Hf": 0.69}, "Pm": {"effective_coordination_number": 5.24, "oxygen_bond_angstrom": 2.36, "share_of_its_oxygens_on_Si": 0.59, "share_of_its_oxygens_on_Hf": 0.55}}, "Si_O_Si_bridges": 40, "oxygens_on_one_Si": 16, "O_O_bonds": 0}, "HSE06_on_that_structure": {"slab_gap_eV": 4.83}, "structure_from_the_learned_potentials": {"cell_angstrom": [10.5, 10.5, 29.0], "elements": "O Si Si Si O O O Si O O O O O O O Si O O Si Si O O Si O O Si O O Si O Si O Si O Si O O O Si O O O O O Si Si O O O Si O O O O Si O O Si O O O O O Si O Si O Si Si Si O O O O Hf O O O Hf Hf O Hf O Hf Hf O O Hf O O O O Hf O O O O Hf Hf O O O Hf O O Hf O O O O Hf O Hf Hf O O Hf Hf Hf O O O O O O O O O Hf O O Hf Hf Hf Hf O O O O Hf O O O O O O O Eu Pm Pm Pm O O O O O O Pm Eu Pm O O Pm O", "tags": "00010101100101010011101101110001011110000001000010010101011110101100010112121211111222221212111212222222112122211212121121221211112122121122211111111111111111111111", "positions_angstrom": [[7.743, 0.365, 5.488], [9.655, 6.299, 8.107], [7.18, 1.645, 6.363], [8.322, 5.86, 10.794], [1.966, 5.513, 5.69], [2.647, 3.897, 9.685], [10.245, 7.582, 7.322], [2.196, 9.332, 10.258], [0.721, 10.086, 10.531], [6.762, 8.245, 5.294], [7.498, 1.3, 7.941], [9.759, 1.906, 10.389], [8.402, 5.485, 7.456], [6.772, 5.976, 10.435], [0.429, 5.288, 8.028], [7.119, 2.478, 16.414], [3.124, 0.401, 6.715], [3.268, 7.054, 7.452], [9.954, 9.986, 13.531], [2.059, 3.372, 11.098], [5.248, 7.698, 11.765], [9.973, 4.476, 5.737], [5.279, 6.296, 10.984], [10.392, 8.623, 12.747], [5.882, 6.712, 7.281], [8.163, 5.868, 13.812], [9.462, 5.054, 14.408], [7.186, 10.066, 10.027], [1.796, 0.036, 7.584], [5.55, 1.588, 6.164], [4.544, 6.226, 8.039], [1.891, 7.917, 11.002], [3.195, 3.532, 8.131], [9.239, 6.592, 9.657], [9.568, 3.156, 11.42], [8.407, 0.0, 13.179], [8.635, 4.262, 10.76], [1.057, 1.199, 8.479], [6.973, 10.341, 8.49], [4.412, 6.795, 5.154], [4.245, 4.676, 7.657], [9.366, 8.758, 5.302], [4.045, 2.17, 8.24], [4.617, 5.262, 12.006], [7.913, 9.271, 5.883], [8.308, 4.665, 6.059], [7.144, 5.593, 5.255], [2.264, 9.379, 8.63], [2.859, 3.268, 12.496], [2.872, 6.86, 5.875], [5.365, 10.351, 8.132], [4.462, 6.466, 9.604], [7.734, 9.245, 7.532], [3.406, 10.128, 11.007], [6.051, 6.814, 5.669], [1.798, 1.781, 10.878], [7.751, 3.126, 6.033], [7.843, 1.543, 13.442], [9.848, 9.555, 15.102], [2.404, 9.065, 13.336], [0.449, 0.722, 13.353], [1.903, 3.441, 7.119], [3.374, 1.609, 14.757], [0.908, 4.65, 6.596], [0.554, 3.886, 11.625], [1.408, 8.012, 12.581], [0.64, 10.018, 6.613], [0.274, 8.526, 6.122], [4.538, 0.976, 7.282], [0.595, 1.095, 10.014], [1.712, 7.989, 5.484], [6.386, 1.654, 12.791], [7.562, 6.08, 17.862], [2.36, 5.806, 22.024], [3.435, 2.544, 19.918], [10.333, 2.31, 21.818], [6.871, 7.524, 20.268], [2.361, 9.306, 22.027], [8.174, 2.07, 19.672], [8.159, 5.984, 19.747], [10.316, 9.359, 17.928], [0.511, 7.426, 18.691], [1.612, 0.468, 16.771], [3.826, 9.305, 23.425], [6.491, 0.562, 22.323], [7.606, 2.313, 22.025], [5.078, 5.811, 21.841], [6.491, 7.56, 22.323], [2.183, 8.791, 18.161], [5.121, 0.559, 23.797], [2.103, 5.826, 18.286], [7.937, 4.062, 23.842], [7.907, 9.284, 19.65], [7.627, 4.019, 16.378], [10.155, 2.521, 18.734], [7.603, 9.311, 22.028], [5.7, 9.094, 14.014], [3.826, 2.304, 23.425], [9.083, 2.31, 23.406], [10.375, 7.56, 23.772], [7.935, 0.563, 23.84], [10.332, 5.809, 21.818], [3.825, 5.805, 23.423], [5.078, 9.31, 21.842], [7.162, 9.206, 17.918], [0.508, 0.657, 18.615], [2.678, 7.554, 23.841], [1.8, 7.476, 20.305], [2.678, 4.055, 23.841], [5.122, 7.556, 23.798], [1.246, 0.555, 22.306], [8.112, 6.927, 15.098], [0.948, 4.056, 18.271], [1.246, 4.055, 22.303], [1.865, 4.046, 20.231], [2.678, 0.555, 23.846], [9.157, 5.6, 16.457], [9.083, 5.809, 23.405], [3.223, 5.882, 19.936], [4.4, 4.247, 19.404], [10.377, 4.057, 23.774], [7.533, 4.026, 20.097], [10.374, 0.56, 23.773], [5.122, 4.059, 23.799], [4.126, 0.9, 19.146], [5.079, 2.312, 21.842], [6.868, 0.578, 20.254], [4.271, 7.388, 19.071], [3.591, 1.3, 16.669], [9.342, 7.719, 19.755], [2.361, 2.304, 22.027], [3.935, 8.218, 17.146], [1.246, 7.556, 22.303], [9.082, 9.309, 23.405], [0.95, 9.053, 16.226], [7.605, 5.81, 22.026], [2.603, 7.979, 15.724], [5.458, 2.58, 16.392], [7.936, 7.56, 23.84], [6.491, 4.061, 22.324], [10.331, 9.31, 21.818], [9.955, 5.466, 18.681], [1.727, 0.571, 20.169], [7.57, 1.827, 17.81], [0.341, 4.318, 16.412], [3.698, 4.928, 14.973], [1.679, 6.569, 13.248], [3.422, 9.46, 19.983], [7.211, 9.06, 15.678], [4.229, 7.18, 13.903], [5.014, 3.587, 13.588], [7.682, 1.645, 15.097], [8.895, 2.622, 12.804], [4.501, 10.047, 16.762], [8.558, 6.416, 12.31], [6.742, 5.124, 13.812], [2.512, 2.653, 18.03], [5.526, 5.066, 17.137], [2.496, 0.726, 12.909], [1.422, 4.585, 14.274], [5.277, 7.12, 16.181], [9.314, 0.351, 19.712], [5.795, 9.892, 11.786], [0.039, 7.159, 16.674]]}, "structure_after_r2SCAN": {"cell_angstrom": [10.5, 10.5, 29.0], "elements": "O Si Si Si O O O Si O O O O O O O Si O O Si Si O O Si O O Si O O Si O Si O Si O Si O O O Si O O O O O Si Si O O O Si O O O O Si O O Si O O O O O Si O Si O Si Si Si O O O O Hf O O O Hf Hf O Hf O Hf Hf O O Hf O O O O Hf O O O O Hf Hf O O O Hf O O Hf O O O O Hf O Hf Hf O O Hf Hf Hf O O O O O O O O O Hf O O Hf Hf Hf Hf O O O O Hf O O O O O O O Eu Pm Pm Pm O O O O O O Pm Eu Pm O O Pm O", "tags": "00010101100101010011101101110001011110000001000010010101011110101100010112121211111222221212111212222222112122211212121121221211112122121122211111111111111111111111", "positions_angstrom": [[7.743, 0.365, 5.488], [9.655, 6.299, 8.107], [7.18, 1.645, 6.363], [8.38, 5.916, 10.754], [1.966, 5.513, 5.69], [2.689, 3.998, 9.649], [10.245, 7.582, 7.322], [2.329, 9.419, 10.266], [0.878, 10.18, 10.597], [6.762, 8.245, 5.294], [7.498, 1.3, 7.941], [9.86, 1.981, 10.383], [8.402, 5.485, 7.456], [6.857, 6.1, 10.321], [0.429, 5.288, 8.028], [7.637, 2.616, 16.303], [3.124, 0.401, 6.715], [3.268, 7.054, 7.452], [10.158, 10.107, 13.429], [2.138, 3.484, 11.065], [5.279, 7.852, 11.62], [9.973, 4.476, 5.737], [5.387, 6.418, 10.918], [10.483, 8.694, 12.646], [5.882, 6.712, 7.281], [8.423, 5.873, 13.819], [9.836, 5.154, 14.271], [7.225, 10.09, 10.025], [1.796, 0.036, 7.584], [5.55, 1.588, 6.164], [4.544, 6.226, 8.039], [2.091, 8.036, 11.075], [3.195, 3.532, 8.131], [9.317, 6.652, 9.652], [9.658, 3.25, 11.379], [8.58, 0.053, 13.11], [8.701, 4.322, 10.69], [1.057, 1.199, 8.479], [6.973, 10.341, 8.49], [4.412, 6.795, 5.154], [4.245, 4.676, 7.657], [9.366, 8.758, 5.302], [4.045, 2.17, 8.24], [4.91, 5.394, 12.055], [7.913, 9.271, 5.883], [8.308, 4.665, 6.059], [7.144, 5.593, 5.255], [2.264, 9.379, 8.63], [3.004, 3.442, 12.431], [2.872, 6.86, 5.875], [5.365, 10.351, 8.132], [4.465, 6.433, 9.604], [7.734, 9.245, 7.532], [3.55, 10.221, 11.019], [6.051, 6.814, 5.669], [1.922, 1.892, 10.833], [7.751, 3.126, 6.033], [8.003, 1.591, 13.375], [10.178, 9.68, 15.004], [2.294, 9.279, 13.531], [0.568, 0.907, 13.196], [1.903, 3.441, 7.119], [3.913, 1.834, 14.569], [0.908, 4.65, 6.596], [0.643, 3.986, 11.599], [1.525, 8.136, 12.614], [0.64, 10.018, 6.613], [0.274, 8.526, 6.122], [4.538, 0.976, 7.282], [0.691, 1.163, 10.036], [1.712, 7.989, 5.484], [6.514, 1.694, 12.786], [8.156, 6.232, 17.653], [3.213, 6.012, 21.745], [4.112, 2.767, 19.576], [11.186, 2.517, 21.538], [7.602, 7.76, 20.001], [3.214, 9.513, 21.748], [8.898, 2.264, 19.443], [8.827, 6.183, 19.498], [10.982, 9.551, 17.702], [1.201, 7.649, 18.439], [2.226, 0.596, 16.464], [4.68, 9.511, 23.145], [7.344, 0.768, 22.044], [8.459, 2.52, 21.746], [5.931, 6.018, 21.561], [7.344, 7.766, 22.044], [2.819, 8.996, 17.92], [5.974, 0.765, 23.518], [2.708, 6.031, 18.018], [8.79, 4.268, 23.562], [8.663, 9.484, 19.315], [8.263, 4.114, 16.279], [10.812, 2.703, 18.477], [8.456, 9.518, 21.749], [5.964, 9.136, 13.849], [4.679, 2.511, 23.146], [9.936, 2.517, 23.126], [11.229, 7.767, 23.493], [8.788, 0.769, 23.561], [11.185, 6.016, 21.538], [4.678, 6.012, 23.143], [5.931, 9.517, 21.562], [7.865, 9.378, 17.616], [1.215, 0.846, 18.356], [3.531, 7.761, 23.562], [2.529, 7.654, 20.029], [3.532, 4.262, 23.561], [5.975, 7.763, 23.519], [2.1, 0.762, 22.026], [8.509, 7.016, 15.02], [1.564, 4.256, 18.036], [2.1, 4.262, 22.024], [2.585, 4.253, 19.952], [3.531, 0.761, 23.566], [9.735, 5.778, 16.312], [9.936, 6.016, 23.126], [3.907, 6.075, 19.604], [5.042, 4.456, 18.988], [11.23, 4.263, 23.494], [8.234, 4.222, 19.896], [11.227, 0.766, 23.494], [5.975, 4.265, 23.52], [4.846, 1.185, 18.728], [5.932, 2.518, 21.563], [7.622, 0.738, 20.003], [4.948, 7.564, 18.761], [4.201, 1.45, 16.48], [10.043, 7.892, 19.508], [3.214, 2.51, 21.748], [4.475, 8.357, 16.88], [2.099, 7.763, 22.024], [9.935, 9.516, 23.126], [1.467, 9.208, 15.887], [8.458, 6.017, 21.747], [3.13, 8.063, 15.52], [5.978, 2.82, 16.234], [8.79, 7.766, 23.56], [7.344, 4.267, 22.044], [11.185, 9.516, 21.538], [10.58, 5.636, 18.446], [2.507, 0.816, 19.881], [8.126, 1.966, 17.677], [0.916, 4.491, 16.201], [4.017, 5.056, 14.82], [1.936, 6.727, 13.259], [4.272, 9.692, 19.673], [7.58, 9.096, 15.427], [4.545, 7.215, 13.793], [5.219, 3.678, 13.51], [8.028, 1.674, 15.017], [8.98, 2.733, 12.751], [5.099, 10.176, 16.522], [8.579, 6.422, 12.285], [7.001, 5.112, 14.05], [3.056, 2.78, 17.777], [6.244, 5.251, 16.709], [2.69, 0.899, 12.891], [1.779, 4.74, 14.117], [5.796, 7.274, 15.88], [10.054, 0.557, 19.47], [5.894, 9.989, 11.768], [0.603, 7.345, 16.449]]}, "notes_on_the_results": {"known_limit": "Where our DFT code holds a lanthanide's 4f shell in the core, it uses pslibrary's PAW files with an added f projector. That projector was set by agreement with VASP, so a repeat in VASP isn't wholly independent. "}, "run_times": ["melt and quench of 2 cells with the learned potential PET-MAD, 64 runs (164 atoms): 1,916 to 7,999 s each on 4 vCPUs (AMD EPYC, Intel Xeon).", "r²SCAN relaxation in VASP, 128 runs (164 atoms): 861 to 7,116 s each on 16 vCPUs (AMD EPYC, Intel Xeon).", "HSE06 single point in VASP, 4 runs (164 atoms): 1,146 to 2,007 s each on 16 vCPUs (AMD EPYC)."]}